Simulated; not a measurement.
{"formula": "BaAuSe3", "space_group": "P2_1/m", "property": "Mössbauer parameters", "of": {"nucleus": "197Au"}, "method": {"name": "r²SCAN+rVV10", "program": "dft", "known_error": "Those of linear gold(I) were 11 to 38% too small, and those of square-planar gold(III) up to 1.9 mm/s off, most of all where the measured one is near zero."}, "notes": ["Spin–orbit coupling is left out, which can move the gradients at and beside Au. In our tests it moved some heavy elements' by next to nothing, and Bi's in Bi₂Se₃ by over half.", "Where the asymmetry is near 1, the signs and Vzz's axis say little."], "structure": {"cell": {"a": 5.416, "b": 5.429, "c": 10.54, "beta": 100.2}, "sites": [["Ba", "2e", -0.0036, 0.25, 0.2763], ["Au", "2e", 0.5805, 0.25, 0.887], ["Se", "2e", 0.1975, 0.25, 0.5974], ["Se", "2e", 0.4289, 0.25, 0.0935], ["Se", "2e", 0.644, 0.25, 0.6604]], "relaxed_in": "r²SCAN+rVV10", "starting_structure": "a calculated one from the Alexandria database"}, "values": {"sites": {"Au": {"isomer_shift_mm_per_s": null, "quadrupole_splitting_mm_per_s": -3.3, "Vzz_1e21_V_per_m2": -28.1, "asymmetry": 0.81, "Vzz_axis": "towards a neighbouring Se"}}}, "ground_state": {"method": "r²SCAN+rVV10", "program": "dft", "energy_above_hull_meV_per_atom": 112, "magnetic_order": "none"}, "notes_on_the_results": {"notes": ["The parameters are for atoms at rest. Velocities are for the γ ray of 77.3 keV. The splitting has the sign of eQVzz, for the ground level's tabulated quadrupole moment Q of +547 mb (Stone, IAEA, INDC(NDS)-0833, 2021).", "At Au the isomer shift comes out as +1.55 mm/s.", "By Löwdin's projections in the DFT code, Au's d orbitals hold 9.58 electrons, and dxy + dx²−y² − (dxz + dyz)/2 − dz² is +0.20, with z along the axis of Vzz. These counts move charge from anions to cations, so they compare only between sites with like neighbours, and to about 0.03 electron. A positive imbalance makes Vzz more positive, but uneven p orbitals, which aren't counted, often outweigh it.", "The isomer shift is against a source in Pt, from the density at the nucleus by a straight line that is fitted to the measured shifts of 12 sites. It misses those by nearly a fifth of their range, so the shift isn't given as a value."]}, "run_times": {"this_property": ["r²SCAN+rVV10 single point with electric field gradients (10 atoms, 1,352 k-points): 73 s on 16 vCPUs (Intel Xeon).", "r²SCAN+rVV10 single point with electric field gradients on a coarser k-mesh as a check (10 atoms, 600 k-points): 3.5 min on 4 vCPUs (Intel Xeon).", "r²SCAN+rVV10 single point (10 atoms, 320 k-points): 25 s on 16 vCPUs (AMD EPYC).", "Together these used 40 vCPU-minutes."]}}